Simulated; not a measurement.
{"formula": "NiNb2O6", "space_group": "P321", "property": "effective masses", "method": {"name": "r²SCAN+U without spin–orbit coupling or phonons, as the bare bands' conductivity masses, averaged over each edge's carriers at 300 K", "program": "The DFT code and BoltzTraP2 26.3.1"}, "notes": ["A carrier's mass is the harmonic mean over directions.", "The distance to the next band is the least at one k-point, among the states within 0.1 eV of the edge.", "The moments are held in their order, which a real crystal may have lost at 300 K. Another order, even of nearly the same energy, can halve or double a heavy mass.", "These masses can depend strongly on the U, and with the same U two codes differed by a quarter in one of our tests. Real carriers in such a crystal may hop as small polarons, which are left out.", "The remaining notes are on the crystal's structure and ground state.", "In our tests on oxides of divalent Mn or Ni, the gap in r²SCAN with a U was mostly too narrow, by up to 1.8 eV.", "r²SCAN+U can choose the wrong magnetic order, or give one to a crystal that really has none."], "caution": "Some of these results are doubtful; see the notes after them.", "structure": {"cell": {"a": 8.652, "c": 4.584}, "sites": [["Ni", "1a", 0, 0, 0], ["Ni", "2d", "1/3", "2/3", 0.4912], ["Nb", "3e", 0.6305, 0, 0], ["Nb", "3f", 0.2961, 0, 0.5], ["O", "6g", 0.1043, 0.5441, 0.7381], ["O", "6g", 0.1089, 0.881, 0.7632], ["O", "6g", 0.2115, 0.7794, 0.2563]], "relaxed_in": "r²SCAN+U (U = 2.4 eV on Ni)", "starting_structure": "a calculated one from the Alexandria database"}, "values": {"electron_mass_mₑ": 2.5, "electron_masses_by_direction_mₑ": {"in the ab plane": 6.0, "along c": 1.2}, "electron_density_of_states_mass_mₑ": 5.1, "effective_density_of_conduction_states_at_300_K_per_cm3": 2.8e+20, "distance_to_the_next_conduction_band_of_its_spin_eV": 0.07, "hole_mass_mₑ": 4.9, "hole_masses_by_direction_mₑ": {"in the ab plane": 5.5, "along c": 4.1}, "hole_density_of_states_mass_mₑ": 6.0, "effective_density_of_valence_states_at_300_K_per_cm3": 3.7e+20, "distance_to_the_next_valence_band_of_its_spin_eV": 0.0}, "ground_state": {"method": "r²SCAN+U", "program": "dft", "energy_above_hull_meV_per_atom": 17, "magnetic_order": "antiferromagnetic"}, "notes_on_the_results": {"notes": ["Two bands of one spin meet at the valence top.", "The magnetic cell is twice as large as the crystal's primitive cell. That folds the bands, so the next band can be the same one, brought from another wavevector.", "The remaining notes are on the crystal's structure and ground state.", "The crystal lies 17 meV per atom above another structure of this formula, a measured one (COD 2002316) in space group Pbcn."], "on_the_method": {"known_error": "We have no test on magnets or on bands as narrow as its holes', whose masses depend strongly on the functional and the U, and whose real carriers often hop as small polarons."}}, "run_times": {"this_property": ["r²SCAN+U single point with band energies, 8 runs (54 atoms, 100 k-points, spin-polarised): from 91 s (bands at 1 k-point) to 7.3 min (bands at 160 k-points) on 16 vCPUs (AMD EPYC), summing to 40 min.", "BoltzTraP2, band interpolation and Boltzmann transport (54 atoms, 34 bands, 240 irreducible k-points): 18 s on 4 vCPUs (AMD EPYC).", "Together these used 11 vCPU-hours."]}}